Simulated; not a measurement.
{"property": "binding energies and charge levels of a defect pair", "host": "SiGe, ordered as zinc blende (the real alloy is random)", "formula": "SiGe", "space_group": "F-43m", "defect": "B on a site of Ge next to an interstitial O", "symbol": "B_Ge–O_i", "method": "The defects' values and the gaps are calculated by DFT, and not measured. The main ones are the hybrid HSE06's, with r²SCAN's beside them where those were obtained. The program is the DFT code, a plane-wave PAW code, at 420 eV, with one mean-value k-point in each supercell. In every functional the cell is held at r²SCAN's lattice, and the host's sites and the distances between them are r²SCAN's. At each charge r²SCAN relaxed many starts in the small cell (sites, bonds made or broken, spins and random moves), and the best of those in the main cell. HSE06 then relaxed the best few at the charges that might be stable, with further starts where a carrier might settle on one atom. In the main cell the lowest states' energies add r²SCAN's change from that k-point to a 2×2×2 mesh. Charged cells have Kumagai and Oba's correction (Phys. Rev. B 89, 195205), by our own code, with the static permittivity. Band edges are the perfect crystal's in the same functional, a hybrid's from a coarse mesh plus r²SCAN's change to a fine one, and they aren't shifted to the measured gap. As a check of the size, r²SCAN's lowest structures were relaxed again in the large cell. There is no spin–orbit coupling, dispersion term or vibrational energy. Each run's spin is collinear and fixed. Open shells with no net spin were tried only on dangling bonds in a covalent crystal, or where some moments had turned over by themselves. Holes on separate anions were mostly tried only with parallel spins, so their net spin is undecided.", "known_error": "Against 60 measured levels of pairs, most of them in Si and none a deep one in an oxide, this method's HSE06 missed by 0.09 eV on average and by at most 0.42, so close levels or spins may be in the wrong order, and 14 of the 60 came out metastable or at or beyond a band's edge. Against 18 measured binding energies HSE06 missed by 0.21 eV on average and by at most 0.74, nearly always binding too strongly. Other functionals' values weren't checked against measurements. Levels in wide-gap oxides and nitrides are probably less sure, since they move with the share of exact exchange. The large cell moved about 95% of r²SCAN's levels and bindings by 0.09 eV or less, though it tends to move a layered host's further. Searching 61 defects again, with three times the random moves, found a lower state in HSE06 for 5 of them, by 0.2 to 0.5 eV, and at 7 of 183 stable charges.", "definitions": "The two parts are nearest neighbours of their kinds of site, and an interstitial lies beside its partner or on an atom beside it. A binding energy is the separate parts' energy less the pair's, so it's positive where they attract. At a fixed charge the parts share it in the cheapest way that their counted states allow, which may leave a hole (h⁺) or an electron (e⁻) to the crystal. At a given Fermi level each has its own stable charge, and electrons come and go at that level. A neutral defect is the lowest of its neutral state and its charged ones with their carriers given to the crystal, at the band's edge or self-trapped. Each charge has the lowest sites, shape and spin that were found for it, so a level may join states on unlike sites. Levels are thermodynamic. Stable charges, structures and unlabelled values are HSE06's. A level at or just beyond an edge is of a localised state, and may lie inside the real gap, above all where HSE06's is too narrow. Another functional's values are for the same charges, from its own valence band, and may lie outside its own gap. They're left out where no such state was obtained in it, or its lowest isn't counted. A state isn't counted if a carrier has over 30% of its weight spread on the far half of the atoms, so shallow, hydrogen-like levels are missing, and such a donor or acceptor shows as charged across the gap. Nor is one in which the host breaks down at an extreme charge, by joining its anions with more holes than the parts bring or by further atoms leaving their sites, though most that have a milder charge's shape do count, as do most pairs with v_O at +2. Such states weren't searched in full. A state's energy is its cell's less the perfect cell's, with its electrons exchanged at the valence band's top and no reservoir for its atoms. Its nearest atoms are in Å from its middle. An atom's moment is the spin in its share of the cell, which can be a neighbour's dangling bond's. A small v is a vacancy.", "notes_with_values_in_HSE06_unless_they_name_another_method": [], "band_gap_eV": {"HSE06": 1.1, "r2SCAN": 0.77}, "binding_energies": {"at_fixed_charge": [{"reaction": "B_Ge(-1) + O_i(0) → B_Ge–O_i(-1)", "binding_eV": {"HSE06": 0.81, "r2SCAN": 0.78, "r2SCAN_in_the_large_cell": 0.77}}], "by_fermi_level_in_HSE06": [{"fermi_level": "the valence band's top", "reaction": "B_Ge(-1) + O_i(0) → B_Ge–O_i(-1)", "binding_eV": {"HSE06": 0.81}}, {"fermi_level": "mid-gap", "reaction": "B_Ge(-1) + O_i(0) → B_Ge–O_i(-1)", "binding_eV": {"HSE06": 0.81}}, {"fermi_level": "the conduction band's bottom", "reaction": "B_Ge(-1) + O_i(0) → B_Ge–O_i(-1)", "binding_eV": {"HSE06": 0.81}}], "between_neutral_defects_in_HSE06": {"binding_eV": {"HSE06": 0.81}, "with_their_carriers_in_the_crystal": ["B_Ge–O_i(-1)", "B_Ge(-1)"]}}, "stable_charges_in_HSE06": [-1], "charge_transition_levels": [], "parts_alone": {"B_Ge": {"stable_charges_in_HSE06": [-1], "charge_transition_levels": []}, "O_i": {"stable_charges_in_HSE06": [0], "charge_transition_levels": []}}, "states": [{"method": "HSE06, with r²SCAN's change to the finer mesh in its energy", "charge": 1, "stable_for_fermi_levels_eV": null, "net_spin_μB": 0, "structure": "One B lies 0.51 Å from a 4-fold site of Ge, with 1 O at 1.45 Å and 2 Si at 2.04 to 2.05 Å. One O lies 0.93 Å from a 4-fold site of Ge, with 1 B at 1.45 Å and 2 Si at 1.88 Å. Those two atoms are 1.45 Å apart.", "energy_eV": {"HSE06": 3574.218}, "of_which_Kumagai_Oba_correction_eV": 0.071}, {"method": "HSE06, with r²SCAN's change to the finer mesh in its energy", "charge": -1, "stable_for_fermi_levels_eV": [0.0, 1.1], "net_spin_μB": 0, "structure": "One B lies 0.30 Å from a 4-fold site of Ge, with 1 O at 1.40 Å and 3 Si at 2.09 Å. One O lies between the sites, with 1 B at 1.40 Å and 1 Si at 1.59 Å. Those two atoms are 1.40 Å apart.", "energy_eV": {"HSE06": 3573.497}, "of_which_Kumagai_Oba_correction_eV": 0.114, "nearest_atoms": ["B -0.42 -0.38 -0.42", "O 0.42 0.38 0.42", "Si 1.31 1.35 1.31", "Si -1.59 -1.53 0.88", "Si 0.88 -1.53 -1.59", "Si -1.57 0.94 -1.57", "Ge 2.61 -0.15 2.61", "Ge -0.22 2.65 2.59", "Ge 2.59 2.65 -0.22"], "next_state_found": {"method": "HSE06", "higher_by_eV": {"HSE06": 0.58}, "net_spin_μB": 0, "structure": "One B lies on a 4-fold site of Ge, with 4 Si at 2.03 to 2.09 Å. One O lies between the sites, with 1 Si at 1.60 Å and 1 Ge at 1.77 Å. Those two atoms are 2.82 Å apart. Of the host's other atoms, these have drawn apart: Si–Ge from 2.40 to 3.30 Å."}}], "search": {"charges_tried": [-3, -2, -1, 0, 1], "r2SCAN_relaxations_in_the_small_cell": 294, "r2SCAN_relaxations_in_the_main_cell": 20, "HSE06_relaxations": 3}, "host_crystal": {"lattice": "relaxed in r²SCAN", "primitive_cell_Å": ["2.7725 -2.7725 0.0000", "-2.7725 0.0000 -2.7724", "2.7725 2.7725 0.0000"], "atoms_Å": ["Ge 2.7725 2.7725 0.0000", "Si 1.3863 -1.3863 -1.3862"], "static_permittivity_in_r2SCAN_xx_yy_zz": [13.0, 13.0, 13.0], "supercells": {"small": {"atoms": 64, "nearest_image_Å": 11.1}, "main": {"atoms": 216, "nearest_image_Å": 16.6, "matrix": [[3, 6, 3], [3, 0, 3], [3, 0, -3]], "k_point": [0.23, -0.23, -0.25]}, "large": {"atoms": 512, "nearest_image_Å": 22.2}}}, "run_times": ["search of many r²SCAN relaxations, four at a time, in the small cell, 10 runs (64 to 65 atoms): 462 to 2,127 s each on 16 vCPUs (AMD EPYC, Intel Xeon).", "r²SCAN relaxation, in the main cell, 21 runs: 5 to 15 s each on one H100.", "HSE06 band edges, in the primitive cell (2 atoms): 12 s on 32 vCPUs (AMD EPYC).", "r²SCAN band edges, in the primitive cell, 2 runs (2 atoms): 7 to 19 s each on 32 vCPUs (AMD EPYC).", "HSE06 relaxation, in the main cell, 4 runs: 10 to 13 s each on one H100.", "r²SCAN single point, in the main cell on 2×2×2 k-points, 9 runs: 7 to 13 s each on one H100.", "r²SCAN single point, in the main cell, 2 runs: 4 s each on one H100.", "r²SCAN relaxation, in the large cell, 2 runs: 13 to 18 s each on one H100."]}